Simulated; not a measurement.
{"formula": "Pb3FeF9·H2O", "space_group": "P-1", "property": "orbital make-up of the electronic states", "method": {"name": "r²SCAN+U (U = 2.5 eV on Fe), with Löwdin's projections of the states", "program": "our DFT code", "known_error": "In our tests on eleven compounds of Cr to Ni, VASP's U, which acts on other orbitals than our DFT code's, gave the d states 1 to 9 points more of the valence edge, in one made the lowest empty state another band's, and moved the d states' centre up by up to 0.4 eV and the anion's p down by up to 0.6 in the five where those were compared, while another choice of orbitals often changes a share by 10 to 60% of itself."}, "notes": ["Our DFT code projects the states on free atoms' orbitals, made orthogonal by Löwdin's method, and our own script averages over energy, so counts and shares are approximate.", "A shell's centre is the mean energy of the middle 80% of its filled states, over all its element's atoms, and its marks are the means around their 10% and 90% points. Its count includes its share of the bonds, so a formally empty shell has one too.", "What a shell has below the lowest energy that is counted, as in the 2s bands of N, O and F, is left out, so its count can be short.", "Energies are from the valence-band top, and states are counted down to −12 eV, or −17 for Pb 6s. A shell may have gaps between its marks, so its centre is a mean and needn't be a level. Weight in a distant band can pull a mark far out, and the centre too.", "The U lowers the filled states of the shell that it acts on and raises the empty ones, so these figures depend on its size.", "The shares of the highest filled and the lowest empty state are means over any states that are degenerate with them. Those within 0.3 eV can differ, since a flatter band nearby can outweigh that state.", "The rest of the states lies in shells that aren't named, such as most elements' outer s, or in no orbital, as between the atoms. Most metals' empty p shells aren't projected on, so their neighbours' counts and shares take in part of that weight.", "These states are calculated without spin–orbit coupling, which would split Pb 6p.", "The remaining notes are on the crystal's structure and ground state.", "In our tests on five chlorides and bromides, the gap in r²SCAN with a U was up to 1.5 eV too narrow. We have tested no fluoride, whose gap may be several eV too narrow.", "r²SCAN+U can choose the wrong magnetic order, or give one to a crystal that really has none."], "values": {"filled_shells": {"Pb 6s": {"electrons_per_atom": 1.9, "centre_eV": -4.46, "lower_mark_eV": -6.7, "upper_mark_eV": -0.5}, "Pb 6p": {"electrons_per_atom": 0.7, "centre_eV": -3.44, "lower_mark_eV": -4.7, "upper_mark_eV": -1.8}, "Fe 3d": {"electrons_per_atom": 5.5, "centre_eV": -5.8, "lower_mark_eV": -7.1, "upper_mark_eV": -2.0}, "O 2p": {"electrons_per_atom": 5.0, "centre_eV": -3.74, "lower_mark_eV": -7.2, "upper_mark_eV": -1.0}, "H 1s": {"electrons_per_atom": 0.3, "centre_eV": -6.74, "lower_mark_eV": -7.3, "upper_mark_eV": -3.9}, "F 2p": {"electrons_per_atom": 5.6, "centre_eV": -2.86, "lower_mark_eV": -4.9, "upper_mark_eV": -1.4}}, "shares_within_0.3_eV_of_the_valence_band_top_percent": {"F 2p": 36, "Pb 6s": 30, "O 2p": 29, "Fe 3d": 4, "Pb 6p": 1, "the rest": 1}, "shares_within_0.3_eV_of_the_conduction_band_bottom_percent": {"Fe 3d": 91, "F 2p": 7, "Pb 6p": 1}, "shares_of_the_highest_filled_state_percent": {"F 2p": 39, "Pb 6s": 29, "O 2p": 26, "Fe 3d": 5, "Pb 6p": 1, "the rest": 1}, "shares_of_the_lowest_empty_state_percent": {"Fe 3d": 92, "F 2p": 7, "Pb 6p": 1}}, "structure": {"cell": {"a": 5.738, "b": 5.906, "c": 12.831, "alpha": 98.15, "beta": 95.46, "gamma": 90.72}, "sites": [["Pb", "2i", 0.1959, 0.3894, 0.1385], ["Pb", "2i", 0.2103, 0.9913, 0.3865], ["Pb", "2i", 0.2984, 0.5488, 0.6166], ["Fe", "2i", 0.2895, 0.1123, 0.8115], ["O", "2i", 0.164, 0.7267, 0.0136], ["H", "2i", 0.1226, 0.8491, 0.0678], ["H", "2i", 0.3256, 0.7588, 1.0017], ["F", "2i", -0.0126, 0.7415, 0.4928], ["F", "2i", 0.0181, 0.0199, 0.1712], ["F", "2i", 0.1046, 0.3741, 0.7746], ["F", "2i", 0.2694, 0.3616, 0.3287], ["F", "2i", 0.2312, 0.9837, 0.6604], ["F", "2i", 0.353, 0.2338, 0.9567], ["F", "2i", 0.4427, 0.7315, 0.2302], ["F", "2i", 0.4378, 0.8292, 0.828], ["F", "2i", 0.4937, 0.7466, 0.491]], "relaxed_in": "r²SCAN+U (U = 2.5 eV on Fe)", "starting_structure": "a measured one from the Crystallography Open Database"}, "ground_state": {"method": "r²SCAN+U", "program": "our DFT code", "energy_above_hull_meV_per_atom": 0, "magnetic_order": "antiferromagnetic"}, "run_times": {"this_property": ["Our DFT code, r²SCAN+U single point with density of states (64 atoms, 45 k-points, 250-point k-mesh for the density of states, spin-polarised): 11 min on 16 vCPUs (AMD EPYC)."]}}